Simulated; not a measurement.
{"formula": "IrNb4S8", "space_group": "P6_3/mmc", "property": "band gap", "method": {"name": "HSE06, without phonons or spin–orbit coupling, but for the values that name the coupling", "program": "dft", "known_error": "In our tests HSE06 closed several narrow gaps, of up to 0.3 eV, and an optical one of 0.75 eV. A zero can also be false where the real crystal has a lower symmetry."}, "notes": ["The calculation keeps the crystal's symmetry, so it could miss a gap that needs orbitals or charges to order, or atoms to pair."], "structure": {"cell": {"a": 6.68, "c": 11.958}, "sites": [["Ir", "2a", 0, 0, 0], ["Nb", "2b", 0, 0, 0.25], ["Nb", "6h", 0.4915, 0.983, 0.25], ["S", "4f", "1/3", "2/3", 0.1148], ["S", "12k", 0.1663, 0.3326, 0.6202]], "relaxed_in": "r²SCAN", "starting_structure": "a guess, made by putting other elements into another crystal's structure, and relaxing or resizing it with learned potentials"}, "values": {"band_gap_eV": 0.0, "band_gap_with_spin_orbit_eV": 0.0}, "ground_state": {"method": "r²SCAN", "program": "dft", "energy_above_hull_meV_per_atom": 0, "band_gap_eV": 0.0, "band_gap_with_spin_orbit_eV": 0.0, "magnetic_order": "none"}, "notes_on_the_results": {"notes": ["When HSE06 is made self-consistent with spin–orbit coupling, there is still no gap."]}, "run_times": {"this_property": ["HSE06 single point with band energies (26 atoms, 48 k-points, bands at 7 k-points): 50 s on 16 vCPUs (AMD EPYC).", "HSE06 single point (26 atoms, 48 k-points): 30 s on 16 vCPUs (AMD EPYC).", "r²SCAN+SOC single point with band energies (26 atoms, 75 k-points, with a search for the band edges over many further k-points): 27 s on 16 vCPUs (Intel Xeon).", "HSE06+SOC single point with band energies (26 atoms, 48 k-points, bands at 3 k-points): 8.7 min on 16 vCPUs (AMD EPYC).", "Together these used 2.8 vCPU-hours."]}}